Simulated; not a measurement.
{"formula": "Ni2RuZnC", "space_group": "P4/mmm", "property": "electric field gradients and quadrupole couplings", "method": {"name": "r²SCAN", "program": "our DFT code", "known_error": "In our tests on 74 crystals, 83 quadrupole couplings of various elements lay typically 10% from the measured ones, and within 25% four times in five, though small ones can be far off."}, "notes": ["The gradients are for atoms at rest. Vzz is the tensor's principal value of largest size. A coupling is the size of eQVzz/h, for the isotope's tabulated quadrupole moment Q (Stone, IAEA, INDC(NDS)-0833, 2021).", "The gradient at Ni is less sure than the known error says. In our repeats of gradients over 0.3 × 10²¹ V/m² that passed our other checks, our DFT code's and VASP's sizes differed by over a quarter at 17 of 48 sites of Ni and 12 of 44 of Ir, against 4% of all others."], "caution": "Some of these results are doubtful; see the notes after them.", "values": {"sites": {"Ni": {"Vzz_1e21_V_per_m2": 4.48, "asymmetry": 0.8, "isotope": "61Ni", "quadrupole_coupling_size_MHz": 17.5, "highest_NQR_line_MHz": 9.66}, "Ru": {"Vzz_1e21_V_per_m2": -6.4, "asymmetry": 0.0, "isotope": "101Ru", "quadrupole_coupling_size_MHz": 71.2, "highest_NQR_line_MHz": 21.3}, "Zn": {"Vzz_1e21_V_per_m2": 4.33, "asymmetry": 0.0, "Vzz_axis": "along c", "isotope": "67Zn", "quadrupole_coupling_size_MHz": 12.8, "highest_NQR_line_MHz": 3.83}, "C": {"Vzz_1e21_V_per_m2": -0.7, "asymmetry": 0.0}}}, "structure": {"cell": {"a": 3.757, "c": 3.952}, "sites": [["Ni", "2e", 0, 0.5, 0.5], ["Ru", "1a", 0, 0, 0], ["Zn", "1c", 0.5, 0.5, 0], ["C", "1b", 0, 0, 0.5]], "relaxed_in": "r²SCAN", "starting_structure": "a calculated one from the Alexandria database"}, "ground_state": {"method": "r²SCAN", "program": "our DFT code", "energy_above_hull_meV_per_atom": 93, "magnetic_order": "none"}, "notes_on_the_results": {"notes": ["At Ni, Ru and C, a coarser mesh of k-points may change the gradient by up to a quarter, or by 0.04 × 10²¹ V/m² where it is small."]}, "run_times": {"this_property": ["Our DFT code, r²SCAN single point with electric field gradients, 2 runs (5 atoms): 36 s (3,168 k-points) and 66 s (6,776 k-points) on 4 vCPUs (Intel Xeon)."]}}